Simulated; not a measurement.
{"material": "monolayer WSi₂N₄ on TiN(110)", "family": "contacts to monolayer semiconductors", "design": {"channel": "WSi2N4", "contact": "TiN", "face": "(110)"}, "system": "monolayer WSi₂N₄ on TiN(110)", "channel": "WSi₂N₄", "contact": "TiN", "contact_structure": "rock salt", "contact_face": "(110)", "method": "One unstrained sheet on a slab of the contact, relaxed in r²SCAN+rVV10 by our DFT code, with 0.1 eV of Gaussian smearing, from a structure that the learned potential PET-MAD had chosen and relaxed. The free sheet's HSE06 band edges, with spin–orbit shifts from r²SCAN in VASP, are placed by the electrostatic potential at the sheet's innermost atoms. The values are the cells' weighted mean.", "check_against_measurements": {"summary": "Against published spectra of 18 monolayers on clean conductors (such as those of Bruix et al.), hole barriers were 0.20 eV off (root mean square, and 0.64 at worst), and the change from one channel to another 0.13 eV off, while three monolayer transistors' electron barriers (Xing et al. and Liu et al.) were 0.16 to 0.63 eV under the calculated ones. The change from one contact to another is much less sure: in those spectra it was 0.23 eV off, no better than predicting no change (0.20), and in devices, mostly of thicker flakes that were calculated as one sheet, it was 0.34 eV off against 0.42, a gain that rests on one laboratory's series, with only 5 of 14 large calculated changes measured at half their size or more. One more measured contact gave no result, as its relaxation didn't settle. A later comparison, with one spectrum each of MoSSe, WSSe, PtTe₂, phosphorene, arsenene and PbI₂ (such as that of Sakano et al.), was worse: their hole barriers were 0.38 eV off (0.73 for phosphorene), and a change of channel 0.41 eV, against 0.73 for predicting none. Beyond those, only the dichalcogenides of Mo and W, PtSe₂, InSe and GaSe were compared. The other properties, the metallic compounds and most of the other contacts weren't.", "properties": {"electron barrier": {"bar": "missed, with an error of 0.23 eV in a change of contact in spectra, against 0.20 for predicting no change, though it met the bar in devices and, over all the spectra, for a change of channel", "least_change_taken_as_resolved": "0.45 eV"}, "hole barrier": {"bar": "missed, with an error of 0.23 eV in a change of contact in spectra, against 0.20 for predicting no change, though it met the bar in devices and, over all the spectra, for a change of channel", "least_change_taken_as_resolved": "0.45 eV"}}, "failed": {"a barrier's change between two contacts, against spectra": "an error in a change of 0.23 eV, against a bar of 0.40 and 0.20 for predicting no change, though it beat that against devices"}}, "limits": "This is an ideal, clean and static contact to an undoped sheet, unlike a metal that is evaporated straight onto one. The free sheet's edges are moved rigidly, which leaves out the contact's screening of the gap and the mixing of their states. Barriers read from transistors can be far lower. Only pure Fe, Co and Ni have spin, and no charge density wave is looked for, though a contact's free top layer can relax into one. The sheet can shift one thin slab's work function by up to about 0.3 eV.", "definitions": "The electron barrier is the sheet's conduction edge less the Fermi level, and the hole barrier the Fermi level less its valence edge. The spacing is between the two facing planes of atoms. The work of separation parts the two without letting either relax.", "free_sheet": {"structure": "MoSi₂N₄ type (α₁)", "lattice_A": [2.892, 2.892], "ionisation_energy_eV": 5.548, "electron_affinity_eV": 2.854}, "values": {"electron_barrier_eV": 0.064, "hole_barrier_eV": 2.63, "work_function_of_slab_underside_eV": 3.075, "vacuum_level_change_on_adding_sheet_eV": -0.164, "rigid_work_of_separation_J_per_m2": 0.671, "spacing_between_outer_planes_A": 2.684}, "cells": [{"contact_thickness": "6 planes", "contact_strains": [-0.012, -0.032], "area_A2": 72.42, "weight": 0.5, "values": {"electron_barrier_eV": 0.062, "hole_barrier_eV": 2.632, "work_function_of_slab_underside_eV": 3.013, "vacuum_level_change_on_adding_sheet_eV": -0.104, "rigid_work_of_separation_J_per_m2": 0.676, "spacing_between_outer_planes_A": 2.685}, "largest_force_eV_per_A": 0.032, "structure_from_learned_potential": {"cell_A": [[0.0, 5.009, 0.0], [-14.459, 0.0, 0.0], [0.0, 0.0, 31.066]], "symbols": ["W", "N", "Si", "N", "N", "Si", "N", "W", "N", "Si", "N", "N", "Si", "N", "W", "N", "Si", "N", "N", "Si", "N", "W", "N", "Si", "N", "N", "Si", "N", "W", "N", "Si", "N", "N", "Si", "N", "W", "N", "Si", "N", "N", "Si", "N", "W", "N", "Si", "N", "N", "Si", "N", "W", "N", "Si", "N", "N", "Si", "N", "W", "N", "Si", "N", "N", "Si", "N", "W", "N", "Si", "N", "N", "Si", "N", "Ti", "Ti", "Ti", "Ti", "Ti", "Ti", "N", "N", "N", "N", "N", "N", "Ti", "Ti", "Ti", "Ti", "Ti", "Ti", "N", "N", "N", "N", "N", "N", "Ti", "Ti", "Ti", "Ti", "Ti", "Ti", "N", "N", "N", "N", "N", "N", "Ti", "Ti", "Ti", "Ti", "Ti", "Ti", "N", "N", "N", "N", "N", "N", "Ti", "Ti", "Ti", "Ti", "Ti", "Ti", "N", "N", "N", "N", "N", "N", "Ti", "Ti", "Ti", "Ti", "Ti", "Ti", "N", "N", "N", "N", "N", "N"], "positions_A": [[-25.336, 2.674, 20.558], [-25.34, 4.34, 21.83], [-25.34, 4.34, 23.559], [-23.893, 3.507, 24.066], [-25.317, 4.345, 19.272], [-25.343, 4.351, 17.56], [-23.889, 3.505, 16.958], [-26.783, 5.171, 20.564], [-26.784, 6.846, 21.83], [-26.786, 6.845, 23.557], [-25.339, 6.011, 24.064], [-26.803, 6.83, 19.307], [-26.783, 6.85, 17.626], [-25.354, 6.041, 17.064], [-22.447, 2.667, 20.566], [-22.446, 4.341, 21.832], [-22.447, 4.34, 23.559], [-21.0, 3.506, 24.063], [-22.474, 4.33, 19.308], [-22.449, 4.331, 17.625], [-21.021, 3.519, 17.111], [-23.896, 5.181, 20.566], [-23.895, 6.849, 21.83], [-23.894, 6.846, 23.559], [-22.447, 6.011, 24.064], [-23.884, 6.857, 19.266], [-23.883, 6.835, 17.555], [-22.421, 5.973, 17.068], [-19.556, 2.679, 20.558], [-19.556, 4.344, 21.826], [-19.556, 4.341, 23.556], [-18.109, 3.506, 24.061], [-19.536, 4.362, 19.254], [-19.55, 4.342, 17.537], [-18.086, 3.482, 17.014], [-20.998, 5.174, 20.559], [-20.999, 6.844, 21.828], [-21.001, 6.844, 23.557], [-19.554, 6.01, 24.063], [-20.99, 6.837, 19.286], [-21.004, 6.854, 17.587], [-19.56, 6.038, 16.954], [-16.66, 2.668, 20.555], [-16.663, 4.341, 21.826], [-16.664, 4.34, 23.554], [-15.218, 3.506, 24.062], [-16.666, 4.33, 19.294], [-16.666, 4.353, 17.605], [-15.23, 3.536, 17.008], [-18.11, 5.177, 20.562], [-18.11, 6.848, 21.826], [-18.11, 6.845, 23.555], [-16.664, 6.01, 24.06], [-18.131, 6.846, 19.288], [-18.098, 6.838, 17.596], [-16.672, 6.005, 17.104], [-13.776, 2.674, 20.563], [-13.775, 4.344, 21.828], [-13.773, 4.341, 23.557], [-12.327, 3.507, 24.064], [-13.78, 4.35, 19.28], [-13.76, 4.329, 17.581], [-12.312, 3.492, 17.108], [-15.217, 5.182, 20.555], [-15.22, 6.847, 21.824], [-15.219, 6.845, 23.555], [-13.773, 6.011, 24.063], [-15.193, 6.857, 19.25], [-15.218, 6.847, 17.524], [-13.749, 5.992, 16.974], [-2.419, 3.337, 14.429], [0.002, 0.009, 14.431], [-4.827, 1.626, 14.454], [-9.612, 3.361, 14.489], [-7.252, 0.007, 14.442], [-12.037, 1.662, 14.408], [-3.6, -0.0, 14.49], [-1.207, 1.667, 14.507], [-5.998, 3.318, 14.483], [-10.849, -0.02, 14.49], [-8.453, 1.692, 14.483], [-13.265, 3.34, 14.488], [-2.406, 0.836, 13.126], [-14.461, 2.507, 13.13], [-4.822, 4.162, 13.129], [-9.64, 0.836, 13.126], [-7.224, 2.51, 13.132], [-12.05, 4.163, 13.125], [-3.621, 2.493, 13.088], [-1.206, 4.17, 13.08], [-6.029, 0.825, 13.085], [-10.829, 2.51, 13.088], [-8.431, 4.177, 13.08], [-13.248, 0.835, 13.077], [-2.41, 3.339, 11.562], [-14.459, 5.009, 11.562], [-4.82, 1.67, 11.562], [-9.64, 3.339, 11.562], [-7.23, 0.0, 11.562], [-12.049, 1.67, 11.562], [-3.615, 5.009, 11.523], [-1.205, 1.67, 11.523], [-6.025, 3.339, 11.523], [-10.844, 0.0, 11.523], [-8.435, 1.67, 11.523], [-13.254, 3.339, 11.523], [-2.41, 0.835, 9.988], [-14.459, 2.504, 9.988], [-4.82, 4.174, 9.988], [-9.64, 0.835, 9.988], [-7.23, 2.504, 9.988], [-12.049, 4.174, 9.988], [-3.615, 2.504, 10.034], [-1.205, 4.174, 10.034], [-6.025, 0.835, 10.034], [-10.844, 2.504, 10.034], [-8.435, 4.174, 10.034], [-13.254, 0.835, 10.034], [-2.41, 3.339, 8.441], [-14.459, 5.009, 8.441], [-4.82, 1.67, 8.441], [-9.64, 3.339, 8.441], [-7.23, 5.009, 8.441], [-12.049, 1.67, 8.441], [-3.615, 0.0, 8.483], [-1.205, 1.67, 8.483], [-6.025, 3.339, 8.483], [-10.844, 0.0, 8.483], [-8.435, 1.67, 8.483], [-13.254, 3.339, 8.483], [-2.41, 0.835, 7.163], [-14.459, 2.504, 7.163], [-4.82, 4.174, 7.163], [-9.64, 0.835, 7.163], [-7.23, 2.504, 7.163], [-12.049, 4.174, 7.163], [-3.615, 2.504, 7.0], [-1.205, 4.174, 7.0], [-6.025, 0.835, 7.0], [-10.844, 2.504, 7.0], [-8.435, 4.174, 7.0], [-13.254, 0.835, 7.0]]}, "structure_after_dft": {"cell_A": [[0.0, 5.009, 0.0], [-14.459, 0.0, 0.0], [0.0, 0.0, 31.066]], "symbols": ["W", "N", "Si", "N", "N", "Si", "N", "W", "N", "Si", "N", "N", "Si", "N", "W", "N", "Si", "N", "N", "Si", "N", "W", "N", "Si", "N", "N", "Si", "N", "W", "N", "Si", "N", "N", "Si", "N", "W", "N", "Si", "N", "N", "Si", "N", "W", "N", "Si", "N", "N", "Si", "N", "W", "N", "Si", "N", "N", "Si", "N", "W", "N", "Si", "N", "N", "Si", "N", "W", "N", "Si", "N", "N", "Si", "N", "Ti", "Ti", "Ti", "Ti", "Ti", "Ti", "N", "N", "N", "N", "N", "N", "Ti", "Ti", "Ti", "Ti", "Ti", "Ti", "N", "N", "N", "N", "N", "N", "Ti", "Ti", "Ti", "Ti", "Ti", "Ti", "N", "N", "N", "N", "N", "N", "Ti", "Ti", "Ti", "Ti", "Ti", "Ti", "N", "N", "N", "N", "N", "N", "Ti", "Ti", "Ti", "Ti", "Ti", "Ti", "N", "N", "N", "N", "N", "N", "Ti", "Ti", "Ti", "Ti", "Ti", "Ti", "N", "N", "N", "N", "N", "N"], "positions_A": [[-25.354, 2.652, 20.596], [-25.354, 4.319, 21.847], [-25.356, 4.32, 23.582], [-23.91, 3.486, 24.075], [-25.343, 4.323, 19.339], [-25.363, 4.328, 17.601], [-23.914, 3.483, 17.055], [-26.8, 5.15, 20.601], [-26.802, 6.824, 21.849], [-26.802, 6.825, 23.582], [-25.356, 5.99, 24.075], [-26.814, 6.816, 19.369], [-26.807, 6.828, 17.661], [-25.374, 6.012, 17.136], [-22.464, 2.647, 20.599], [-22.464, 4.319, 21.846], [-22.464, 4.32, 23.58], [-21.018, 3.485, 24.072], [-22.481, 4.312, 19.36], [-22.469, 4.31, 17.642], [-21.029, 3.493, 17.175], [-23.912, 5.158, 20.599], [-23.91, 6.826, 21.846], [-23.91, 6.825, 23.581], [-22.464, 5.99, 24.073], [-23.907, 6.832, 19.334], [-23.907, 6.816, 17.597], [-22.45, 5.965, 17.143], [-19.572, 2.656, 20.595], [-19.572, 4.322, 21.844], [-19.572, 4.321, 23.579], [-18.127, 3.486, 24.073], [-19.56, 4.332, 19.329], [-19.567, 4.321, 17.589], [-18.108, 3.474, 17.104], [-21.017, 5.152, 20.594], [-21.016, 6.823, 21.845], [-21.018, 6.824, 23.579], [-19.572, 5.99, 24.073], [-21.011, 6.819, 19.349], [-21.022, 6.831, 17.623], [-19.573, 6.01, 17.062], [-16.678, 2.648, 20.595], [-16.679, 4.319, 21.846], [-16.68, 4.32, 23.58], [-15.235, 3.486, 24.075], [-16.681, 4.314, 19.36], [-16.684, 4.331, 17.642], [-15.246, 3.506, 17.098], [-18.127, 5.156, 20.599], [-18.127, 6.827, 21.845], [-18.127, 6.825, 23.579], [-16.681, 5.99, 24.073], [-18.137, 6.825, 19.351], [-18.119, 6.82, 17.628], [-16.686, 5.986, 17.17], [-13.792, 2.653, 20.602], [-13.79, 4.322, 21.848], [-13.789, 4.321, 23.582], [-12.343, 3.486, 24.075], [-13.794, 4.325, 19.348], [-13.782, 4.31, 17.621], [-12.337, 3.474, 17.174], [-15.234, 5.16, 20.596], [-15.235, 6.826, 21.846], [-15.235, 6.825, 23.581], [-13.789, 5.991, 24.076], [-15.221, 6.831, 19.327], [-15.238, 6.827, 17.578], [-13.777, 5.976, 17.073], [-2.424, 3.332, 14.395], [0.005, 0.013, 14.385], [-4.836, 1.638, 14.408], [-9.623, 3.354, 14.426], [-7.239, 0.017, 14.384], [-12.033, 1.665, 14.374], [-3.603, -0.001, 14.471], [-1.204, 1.671, 14.49], [-6.01, 3.333, 14.462], [-10.851, -0.011, 14.472], [-8.447, 1.683, 14.463], [-13.262, 3.342, 14.475], [-2.408, 0.833, 13.1], [-14.46, 2.512, 13.097], [-4.821, 4.164, 13.1], [-9.641, 0.839, 13.096], [-7.228, 2.513, 13.098], [-12.05, 4.168, 13.096], [-3.623, 2.495, 13.046], [-1.209, 4.171, 13.044], [-6.028, 0.83, 13.034], [-10.832, 2.514, 13.043], [-8.435, 4.178, 13.043], [-13.251, 0.839, 13.033], [-2.41, 3.339, 11.538], [-14.459, 5.009, 11.538], [-4.82, 1.67, 11.538], [-9.64, 3.339, 11.538], [-7.23, 0.0, 11.538], [-12.049, 1.67, 11.538], [-3.615, 5.009, 11.495], [-1.205, 1.67, 11.495], [-6.025, 3.339, 11.495], [-10.844, 0.0, 11.495], [-8.435, 1.67, 11.495], [-13.254, 3.339, 11.495], [-2.41, 0.835, 9.964], [-14.459, 2.504, 9.964], [-4.82, 4.174, 9.964], [-9.64, 0.835, 9.964], [-7.23, 2.504, 9.964], [-12.049, 4.174, 9.964], [-3.615, 2.504, 10.0], [-1.205, 4.174, 10.0], [-6.025, 0.835, 10.0], [-10.844, 2.504, 10.0], [-8.435, 4.174, 10.0], [-13.254, 0.835, 10.0], [-2.41, 3.339, 8.402], [-14.459, 5.009, 8.402], [-4.82, 1.67, 8.402], [-9.64, 3.339, 8.402], [-7.23, 5.009, 8.402], [-12.049, 1.67, 8.402], [-3.615, 0.0, 8.466], [-1.205, 1.67, 8.466], [-6.025, 3.339, 8.466], [-10.844, 0.0, 8.466], [-8.435, 1.67, 8.466], [-13.254, 3.339, 8.466], [-2.41, 0.835, 7.131], [-14.459, 2.504, 7.131], [-4.82, 4.174, 7.131], [-9.64, 0.835, 7.131], [-7.23, 2.504, 7.131], [-12.049, 4.174, 7.131], [-3.615, 2.504, 6.987], [-1.205, 4.174, 6.987], [-6.025, 0.835, 6.987], [-10.844, 2.504, 6.987], [-8.435, 4.174, 6.987], [-13.254, 0.835, 6.987]]}}, {"contact_thickness": "7 planes", "contact_strains": [-0.012, -0.032], "area_A2": 72.42, "weight": 0.5, "values": {"electron_barrier_eV": 0.066, "hole_barrier_eV": 2.628, "work_function_of_slab_underside_eV": 3.138, "vacuum_level_change_on_adding_sheet_eV": -0.224, "rigid_work_of_separation_J_per_m2": 0.665, "spacing_between_outer_planes_A": 2.682}, "largest_force_eV_per_A": 0.014, "structure_from_learned_potential": {"cell_A": [[0.0, 5.009, 0.0], [-14.459, 0.0, 0.0], [0.0, 0.0, 32.599]], "symbols": ["W", "N", "Si", "N", "N", "Si", "N", "W", "N", "Si", "N", "N", "Si", "N", "W", "N", "Si", "N", "N", "Si", "N", "W", "N", "Si", "N", "N", "Si", "N", "W", "N", "Si", "N", "N", "Si", "N", "W", "N", "Si", "N", "N", "Si", "N", "W", "N", "Si", "N", "N", "Si", "N", "W", "N", "Si", "N", "N", "Si", "N", "W", "N", "Si", "N", "N", "Si", "N", "W", "N", "Si", "N", "N", "Si", "N", "Ti", "Ti", "Ti", "Ti", "Ti", "Ti", "N", "N", "N", "N", "N", "N", "Ti", "Ti", "Ti", "Ti", "Ti", "Ti", "N", "N", "N", "N", "N", "N", "Ti", "Ti", "Ti", "Ti", "Ti", "Ti", "N", "N", "N", "N", "N", "N", "Ti", "Ti", "Ti", "Ti", "Ti", "Ti", "N", "N", "N", "N", "N", "N", "Ti", "Ti", "Ti", "Ti", "Ti", "Ti", "N", "N", "N", "N", "N", "N", "Ti", "Ti", "Ti", "Ti", "Ti", "Ti", "N", "N", "N", "N", "N", "N", "Ti", "Ti", "Ti", "Ti", "Ti", "Ti", "N", "N", "N", "N", "N", "N"], "positions_A": [[-17.599, 3.48, 22.082], [-17.603, 5.144, 23.352], [-17.603, 5.142, 25.082], [-16.158, 4.308, 25.592], [-17.574, 5.154, 20.778], [-17.6, 5.147, 19.054], [-16.13, 4.292, 18.5], [-19.043, 5.974, 22.082], [-19.045, 7.647, 23.352], [-19.048, 7.646, 25.08], [-17.603, 6.811, 25.589], [-19.05, 7.636, 20.823], [-19.047, 7.66, 19.134], [-17.611, 6.844, 18.541], [-14.707, 3.468, 22.096], [-14.709, 5.143, 23.361], [-14.711, 5.142, 25.088], [-13.264, 4.308, 25.597], [-14.726, 5.128, 20.839], [-14.705, 5.148, 19.158], [-13.275, 4.337, 18.604], [-16.158, 5.981, 22.092], [-16.158, 7.65, 23.357], [-16.158, 7.647, 25.086], [-14.712, 6.813, 25.594], [-16.16, 7.658, 20.807], [-16.14, 7.636, 19.107], [-14.692, 6.797, 18.636], [-11.819, 3.478, 22.099], [-11.819, 5.146, 23.363], [-11.819, 5.143, 25.092], [-10.371, 4.309, 25.596], [-11.804, 5.155, 20.799], [-11.805, 5.133, 19.087], [-10.344, 4.27, 18.595], [-13.259, 5.979, 22.09], [-13.263, 7.646, 23.362], [-13.265, 7.646, 25.091], [-11.818, 6.813, 25.599], [-13.24, 7.65, 20.807], [-13.265, 7.658, 19.096], [-11.814, 6.814, 18.492], [-8.922, 3.471, 22.089], [-8.922, 5.141, 23.359], [-8.925, 5.141, 25.088], [-7.478, 4.307, 25.591], [-8.916, 5.133, 20.818], [-8.927, 5.152, 19.12], [-7.485, 4.339, 18.484], [-10.37, 5.974, 22.099], [-10.37, 7.647, 23.364], [-10.372, 7.647, 25.091], [-8.924, 6.812, 25.594], [-10.398, 7.637, 20.84], [-10.372, 7.637, 19.156], [-8.944, 6.824, 18.646], [-6.034, 3.476, 22.089], [-6.033, 5.146, 23.353], [-6.034, 5.142, 25.082], [-4.588, 4.307, 25.586], [-6.054, 5.146, 20.814], [-6.021, 5.137, 19.121], [-4.593, 4.303, 18.633], [-7.479, 5.985, 22.086], [-7.479, 7.65, 23.354], [-7.48, 7.646, 25.085], [-6.034, 6.812, 25.588], [-7.458, 7.669, 20.782], [-7.474, 7.65, 19.064], [-6.008, 6.79, 18.535], [-2.405, 3.348, 15.962], [0.009, -0.006, 15.936], [-4.832, 1.668, 15.96], [-9.664, 3.349, 15.973], [-7.234, -0.044, 15.984], [-12.019, 1.687, 16.02], [-3.616, -0.002, 16.036], [-1.217, 1.671, 16.017], [-6.009, 3.339, 16.018], [-10.862, 0.02, 16.014], [-8.406, 1.648, 16.012], [-13.259, 3.319, 16.019], [-2.413, 0.838, 14.65], [-14.458, 2.494, 14.647], [-4.814, 4.175, 14.646], [-9.632, 0.841, 14.654], [-7.233, 2.492, 14.65], [-12.051, 4.174, 14.648], [-3.616, 2.5, 14.614], [-1.2, 4.174, 14.609], [-6.031, 0.823, 14.619], [-10.841, 2.507, 14.614], [-8.438, 4.164, 14.619], [-13.238, 0.84, 14.622], [-2.41, 3.339, 13.096], [-14.459, 5.009, 13.096], [-4.82, 1.67, 13.096], [-9.64, 3.339, 13.096], [-7.23, 0.0, 13.096], [-12.049, 1.67, 13.096], [-3.615, 5.009, 13.051], [-1.205, 1.67, 13.051], [-6.025, 3.339, 13.051], [-10.844, 0.0, 13.051], [-8.435, 1.67, 13.051], [-13.254, 3.339, 13.051], [-2.41, 0.835, 11.538], [-14.459, 2.504, 11.538], [-4.82, 4.174, 11.538], [-9.64, 0.835, 11.538], [-7.23, 2.504, 11.538], [-12.049, 4.174, 11.538], [-3.615, 2.504, 11.543], [-1.205, 4.174, 11.543], [-6.025, 0.835, 11.543], [-10.844, 2.504, 11.543], [-8.435, 4.174, 11.543], [-13.254, 0.835, 11.543], [-2.41, 3.339, 9.993], [-14.459, 5.009, 9.993], [-4.82, 1.67, 9.993], [-9.64, 3.339, 9.993], [-7.23, 5.009, 9.993], [-12.049, 1.67, 9.993], [-3.615, 0.0, 10.035], [-1.205, 1.67, 10.035], [-6.025, 3.339, 10.035], [-10.844, 0.0, 10.035], [-8.435, 1.67, 10.035], [-13.254, 3.339, 10.035], [-2.41, 0.835, 8.448], [-14.459, 2.504, 8.448], [-4.82, 4.174, 8.448], [-9.64, 0.835, 8.448], [-7.23, 2.504, 8.448], [-12.049, 4.174, 8.448], [-3.615, 2.504, 8.482], [-1.205, 4.174, 8.482], [-6.025, 0.835, 8.482], [-10.844, 2.504, 8.482], [-8.435, 4.174, 8.482], [-13.254, 0.835, 8.482], [-2.41, 3.339, 7.163], [0.0, 0.0, 7.163], [-4.82, 1.67, 7.163], [-9.64, 3.339, 7.163], [-7.23, 0.0, 7.163], [-12.049, 1.67, 7.163], [-3.615, 5.009, 7.0], [-1.205, 1.67, 7.0], [-6.025, 3.339, 7.0], [-10.844, 0.0, 7.0], [-8.435, 1.67, 7.0], [-13.254, 3.339, 7.0]]}, "structure_after_dft": {"cell_A": [[0.0, 5.009, 0.0], [-14.459, 0.0, 0.0], [0.0, 0.0, 32.599]], "symbols": ["W", "N", "Si", "N", "N", "Si", "N", "W", "N", "Si", "N", "N", "Si", "N", "W", "N", "Si", "N", "N", "Si", "N", "W", "N", "Si", "N", "N", "Si", "N", "W", "N", "Si", "N", "N", "Si", "N", "W", "N", "Si", "N", "N", "Si", "N", "W", "N", "Si", "N", "N", "Si", "N", "W", "N", "Si", "N", "N", "Si", "N", "W", "N", "Si", "N", "N", "Si", "N", "W", "N", "Si", "N", "N", "Si", "N", "Ti", "Ti", "Ti", "Ti", "Ti", "Ti", "N", "N", "N", "N", "N", "N", "Ti", "Ti", "Ti", "Ti", "Ti", "Ti", "N", "N", "N", "N", "N", "N", "Ti", "Ti", "Ti", "Ti", "Ti", "Ti", "N", "N", "N", "N", "N", "N", "Ti", "Ti", "Ti", "Ti", "Ti", "Ti", "N", "N", "N", "N", "N", "N", "Ti", "Ti", "Ti", "Ti", "Ti", "Ti", "N", "N", "N", "N", "N", "N", "Ti", "Ti", "Ti", "Ti", "Ti", "Ti", "N", "N", "N", "N", "N", "N", "Ti", "Ti", "Ti", "Ti", "Ti", "Ti", "N", "N", "N", "N", "N", "N"], "positions_A": [[-17.617, 3.457, 22.123], [-17.618, 5.123, 23.373], [-17.618, 5.123, 25.108], [-16.172, 4.288, 25.603], [-17.603, 5.128, 20.854], [-17.621, 5.125, 19.105], [-16.16, 4.274, 18.598], [-19.061, 5.954, 22.122], [-19.062, 7.626, 23.373], [-19.063, 7.627, 25.106], [-17.618, 6.792, 25.602], [-19.065, 7.62, 20.887], [-19.066, 7.638, 19.17], [-17.629, 6.813, 18.628], [-14.724, 3.448, 22.129], [-14.725, 5.121, 23.376], [-14.725, 5.122, 25.109], [-13.279, 4.287, 25.602], [-14.738, 5.113, 20.897], [-14.73, 5.125, 19.189], [-13.298, 4.308, 18.669], [-16.175, 5.959, 22.129], [-16.173, 7.629, 23.376], [-16.172, 7.627, 25.11], [-14.726, 6.792, 25.602], [-16.176, 7.631, 20.874], [-16.165, 7.615, 19.146], [-14.719, 6.778, 18.7], [-11.835, 3.456, 22.125], [-11.834, 5.124, 23.373], [-11.833, 5.122, 25.108], [-10.387, 4.287, 25.6], [-11.829, 5.129, 20.86], [-11.831, 5.114, 19.122], [-10.372, 4.262, 18.664], [-13.277, 5.958, 22.123], [-13.277, 7.625, 23.374], [-13.279, 7.626, 25.109], [-11.833, 6.792, 25.602], [-13.268, 7.628, 20.867], [-13.288, 7.634, 19.13], [-11.84, 6.79, 18.58], [-8.94, 3.45, 22.12], [-8.939, 5.12, 23.371], [-8.941, 5.122, 25.105], [-7.496, 4.287, 25.6], [-8.936, 5.115, 20.877], [-8.946, 5.128, 19.151], [-7.498, 4.309, 18.59], [-10.387, 5.953, 22.126], [-10.388, 7.626, 23.373], [-10.387, 7.626, 25.106], [-8.941, 6.791, 25.599], [-10.405, 7.618, 20.885], [-10.393, 7.616, 19.167], [-8.952, 6.798, 18.705], [-6.05, 3.454, 22.126], [-6.051, 5.124, 23.372], [-6.05, 5.123, 25.106], [-4.605, 4.288, 25.6], [-6.06, 5.123, 20.876], [-6.042, 5.117, 19.153], [-4.609, 4.282, 18.697], [-7.496, 5.962, 22.121], [-7.496, 7.628, 23.371], [-7.496, 7.627, 25.106], [-6.05, 6.792, 25.6], [-7.483, 7.639, 20.854], [-7.491, 7.628, 19.114], [-6.031, 6.78, 18.626], [-2.404, 3.351, 15.919], [0.015, -0.002, 15.905], [-4.837, 1.662, 15.93], [-9.651, 3.359, 15.922], [-7.245, -0.032, 15.942], [-12.03, 1.684, 15.964], [-3.612, 0.0, 16.015], [-1.214, 1.674, 15.999], [-6.013, 3.337, 15.995], [-10.857, 0.015, 15.988], [-8.421, 1.663, 15.985], [-13.262, 3.328, 15.996], [-2.413, 0.842, 14.609], [-14.459, 2.498, 14.607], [-4.818, 4.172, 14.612], [-9.638, 0.844, 14.612], [-7.23, 2.494, 14.613], [-12.052, 4.177, 14.609], [-3.62, 2.501, 14.579], [-1.202, 4.178, 14.568], [-6.034, 0.825, 14.58], [-10.845, 2.509, 14.577], [-8.438, 4.17, 14.568], [-13.241, 0.845, 14.577], [-2.41, 3.339, 13.07], [-14.459, 5.009, 13.07], [-4.82, 1.67, 13.07], [-9.64, 3.339, 13.07], [-7.23, 0.0, 13.07], [-12.049, 1.67, 13.07], [-3.615, 5.009, 13.021], [-1.205, 1.67, 13.021], [-6.025, 3.339, 13.021], [-10.844, 0.0, 13.021], [-8.435, 1.67, 13.021], [-13.254, 3.339, 13.021], [-2.41, 0.835, 11.52], [-14.459, 2.504, 11.52], [-4.82, 4.174, 11.52], [-9.64, 0.835, 11.52], [-7.23, 2.504, 11.52], [-12.049, 4.174, 11.52], [-3.615, 2.504, 11.521], [-1.205, 4.174, 11.521], [-6.025, 0.835, 11.521], [-10.844, 2.504, 11.521], [-8.435, 4.174, 11.521], [-13.254, 0.835, 11.521], [-2.41, 3.339, 9.979], [-14.459, 5.009, 9.979], [-4.82, 1.67, 9.979], [-9.64, 3.339, 9.979], [-7.23, 5.009, 9.979], [-12.049, 1.67, 9.979], [-3.615, 0.0, 10.019], [-1.205, 1.67, 10.019], [-6.025, 3.339, 10.019], [-10.844, 0.0, 10.019], [-8.435, 1.67, 10.019], [-13.254, 3.339, 10.019], [-2.41, 0.835, 8.436], [-14.459, 2.504, 8.436], [-4.82, 4.174, 8.436], [-9.64, 0.835, 8.436], [-7.23, 2.504, 8.436], [-12.049, 4.174, 8.436], [-3.615, 2.504, 8.478], [-1.205, 4.174, 8.478], [-6.025, 0.835, 8.478], [-10.844, 2.504, 8.478], [-8.435, 4.174, 8.478], [-13.254, 0.835, 8.478], [-2.41, 3.339, 7.142], [0.0, 0.0, 7.142], [-4.82, 1.67, 7.142], [-9.64, 3.339, 7.142], [-7.23, 0.0, 7.142], [-12.049, 1.67, 7.142], [-3.615, 5.009, 7.006], [-1.205, 1.67, 7.006], [-6.025, 3.339, 7.006], [-10.844, 0.0, 7.006], [-8.435, 1.67, 7.006], [-13.254, 3.339, 7.006]]}}], "notes_on_the_results": {"notes": ["in the slab's own method the sheet's conduction edge lies at −0.05 eV from the Fermi level, so with 0.1 eV of smearing electrons enter that band and hold the Fermi level there; the electron barrier uses HSE06's edge with its spin–orbit shift, which lies at +0.12 eV from that one"]}, "run_times": ["starting structure from the learned potential PET-MAD, 2 runs (142 to 154 atoms): 86 to 100 s each on 16 vCPUs (Intel Xeon).", "r²SCAN+rVV10 relaxation in our DFT code, 2 runs (142 to 154 atoms): 763 to 922 s each on 60 vCPUs (AMD EPYC).", "r²SCAN+rVV10 single point in our DFT code, 2 runs (142 to 154 atoms): 210 to 302 s each on 60 vCPUs (AMD EPYC).", "r²SCAN+rVV10 single points on the whole and its two parts in our DFT code, 2 runs (142 to 154 atoms): 177 to 227 s each on 60 vCPUs (AMD EPYC)."]}